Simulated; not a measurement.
{"material": "amorphous Sb₅₅Sn₇Se₃₈", "nominal_atomic_percent": {"Sb": 55.0, "Se": 38.0, "Sn": 7.0}, "how_its_cells_were_made": "A learned potential (a NEP) cooled 6 melts of about 100 atoms (starting temperature 1200 K) at 0.7 to 2.1 K/ps, under 0.3 GPa, and another, PET-MAD, annealed them. VASP, in r²SCAN+rVV10 without spin, then relaxed each glass's atoms and volume at 0 K. The melts were cooled under a load, which was chosen to bring six trial glasses near their measured densities. So fast a quench leaves more disorder than a real glass has, and the composition may really crystallise or unmix.", "cell": "Number 5 of 6. One cell's values scatter about the glass's.", "atoms_in_the_cell": {"Sb": 54, "Se": 37, "Sn": 7}, "structure": {"method": "A learned potential's quench, last relaxed in r²SCAN+rVV10 by our DFT code.", "cubic_cell_side_angstrom": 14.389, "positions_angstrom": {"Sb": [[0.14, 7.07, 6.45], [11.21, 12.05, 1.96], [8.52, 8.63, 2.74], [0.39, 9.65, 9.56], [12.33, 8.29, 0.43], [2.49, 7.89, 4.84], [0.11, 13.5, 7.18], [3.19, 1.86, 12.34], [12.19, 4.26, 0.44], [1.58, 14.23, 11.09], [5.05, 4.67, 13.4], [11.23, 10.73, 13.7], [5.74, 2.45, 1.58], [11.98, 6.01, 10.04], [3.25, 11.46, 2.08], [3.89, 2.81, 8.52], [10.61, 1.47, 14.06], [8.23, 12.58, 1.97], [2.93, 13.85, 0.37], [10.98, 8.97, 6.73], [3.25, 10.5, 9.02], [9.05, 6.15, 10.24], [10.07, 11.68, 7.78], [2.19, 3.85, 10.55], [5.54, 10.33, 13.35], [5.58, 8.2, 3.51], [3.46, 6.19, 11.57], [4.1, 12.94, 10.42], [11.19, 3.92, 5.03], [0.92, 12.08, 3.73], [8.43, 6.01, 1.54], [8.37, 10.24, 0.37], [2.99, 11.7, 12.83], [11.47, 5.95, 7.18], [9.96, 2.61, 8.43], [11.66, 8.89, 9.63], [13.22, 2.68, 11.17], [5.78, 14.31, 0.09], [6.75, 0.97, 4.05], [5.66, 11.13, 5.12], [11.52, 9.36, 2.99], [10.94, 0.34, 5.47], [7.71, 10.3, 8.86], [7.26, 3.41, 12.0], [2.8, 5.07, 3.73], [6.82, 6.9, 13.67], [5.89, 0.86, 11.75], [8.35, 13.67, 6.37], [10.93, 11.87, 10.54], [5.64, 6.67, 9.78], [0.28, 9.31, 3.15], [13.46, 0.61, 13.27], [14.26, 11.23, 13.1], [8.81, 14.07, 11.04]], "Se": [[6.35, 8.47, 6.1], [1.58, 9.76, 0.82], [8.72, 3.1, 5.34], [3.19, 2.32, 2.3], [2.7, 4.5, 6.91], [0.23, 4.06, 4.01], [5.84, 12.01, 7.55], [10.71, 1.22, 2.24], [7.38, 11.88, 10.92], [11.78, 0.79, 7.93], [5.84, 5.65, 3.18], [1.19, 0.98, 8.8], [9.36, 13.54, 13.67], [1.23, 0.77, 5.44], [7.94, 0.95, 8.49], [10.51, 6.49, 14.12], [4.79, 8.2, 0.3], [10.54, 2.66, 11.05], [12.26, 12.56, 5.13], [11.01, 6.09, 3.76], [13.7, 4.72, 12.75], [0.26, 8.87, 12.02], [14.18, 2.25, 0.78], [2.17, 11.79, 6.78], [6.07, 4.13, 8.96], [8.19, 11.47, 4.45], [14.04, 13.02, 1.66], [2.0, 6.16, 1.5], [5.19, 2.43, 5.48], [8.29, 3.12, 14.34], [4.72, 13.58, 4.05], [13.56, 9.48, 6.3], [13.44, 12.45, 10.59], [0.92, 7.12, 8.97], [5.13, 9.35, 10.93], [9.3, 8.7, 10.83], [8.88, 6.43, 7.63]], "Sn": [[3.72, 14.28, 6.6], [13.31, 0.94, 3.05], [4.05, 7.89, 7.47], [2.21, 3.73, 0.23], [0.32, 3.18, 6.65], [13.57, 6.08, 2.42], [6.62, 4.75, 5.98]]}}, "density": {"method": "The volume that VASP's r²SCAN+rVV10 gave after the learned potential's quench.", "known_error": "It was about 4% under the measured density in 32 chalcogenide glasses and films.", "g_per_cm3": 5.76}, "thermal_conductivity": {"method": "Calculated by the harmonic theory of Allen and Feldman, in r²SCAN+rVV10 without spin, by our plane-wave PAW DFT code. That relaxed the cell's atoms again at its volume, to 0.003 eV/Å, and found its force constants by perturbation theory, at 300 eV and Γ. They were interpolated to 4×4×4 wavevectors. The long-ranged forces of the Born charges are left out in this cell, where the filled and empty levels at that k-point, which may be a defect's, lie within 0.5 eV, and the levels there are smeared by 0.05 eV. A mode's diffusivity sums its couplings to the others by the heat flux, and we gave that sum's delta function a Gaussian's standard deviation of 0.32 meV, which is four spacings of the lower half of the modes. The modes have Bose–Einstein statistics, and the structure is frozen at every temperature. Anharmonicity, the long free paths of sound waves, any electrons' heat and a film's interfaces are left out.", "known_error": "It usually reads low, and it failed its check on changes. For about 35 chalcogenide glasses and films at room temperature, it gave a median of about 0.75 of the measured value, and 0.6 to 1.15 for eight in ten. Most bulk selenides read about 0.7, as did Ge₂Sb₂Te₅, the best-measured film, while one laboratory's films and two Te-rich glasses mostly read high. It followed the changes among bulk Ge–Ga–Se glasses, but among like tellurides it did worse than assuming none. Other temperatures are unchecked, and many such glasses soften or crystallise below 600 K.", "cautions": ["Some of these results are doubtful; see the notes after them."], "at_300_k_w_per_m_k": 0.201, "along_x_y_and_z_at_300_k_w_per_m_k": [0.213, 0.188, 0.204], "by_temperature_w_per_m_k": {"100 K": 0.186, "150 K": 0.195, "200 K": 0.199, "250 K": 0.201, "300 K": 0.201, "400 K": 0.202, "500 K": 0.203, "600 K": 0.203}, "notes_on_the_results": {"cautions": ["In this cell, some interpolated modes away from Γ are imaginary, and are left out."]}}, "notes_on_the_results": {"remarks": ["3 of the 6 melts showed Bragg peaks at first, and ended amorphous only when cooled again, faster."]}, "run_times": ["r²SCAN+rVV10 relaxation, perturbation theory and Allen–Feldman sums in our DFT code (98 atoms): 1,167 s on 16 vCPUs (AMD EPYC)."]}